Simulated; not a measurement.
{"formula": "C12H18Br4", "space_group": "Cc", "property": "effective masses", "method": {"name": "r²SCAN+rVV10 without spin–orbit coupling or phonons, as the bare bands' conductivity masses, averaged over each edge's carriers at 300 K", "program": "The DFT code and BoltzTraP2 26.3.1"}, "notes": ["A carrier's mass is the harmonic mean over directions.", "The distance to the next band is the least at one k-point, among the states within 0.1 eV of the edge.", "Values are capped at 50 mₑ. A heavier mass is only rough, and the interpolation's noise can make it far too light.", "Coordinates of k are in the reciprocal axes of the conventional cell.", "The remaining notes are on the crystal's structure and ground state.", "In a crystal of molecules, the gap in r²SCAN+rVV10 was typically 35 to 45% narrower than by G₀W₀ in our tests."], "values": {"electron_mass_mₑ": 4.6, "electron_masses_by_direction_mₑ": {"at 10° from the normal to the bc plane": 2.3, "at 10° from c": 6.0, "along b": 25}, "electron_density_of_states_mass_mₑ": 5.6, "effective_density_of_conduction_states_at_300_K_per_cm3": 3.3e+20, "conduction_bottom_at": "zone-boundary point k = (0, 1, 0.5)", "distance_to_the_next_conduction_band_eV": 0.0, "hole_mass_mₑ": 12, "hole_masses_by_direction_mₑ": {"along c": 4.3, "normal to the bc plane": "over 50", "along b": "over 50"}, "hole_density_of_states_mass_mₑ": 13, "effective_density_of_valence_states_at_300_K_per_cm3": 1.2e+21, "valence_top_at": "zone-boundary point k = (0.5, 0.5, −0.5)", "distance_to_the_next_valence_band_eV": 0.0}, "structure": {"cell": {"a": 6.545, "b": 31.113, "c": 7.548, "beta": 108.2}, "sites": [["C", "4a", 0, 0.0491, 0], ["C", "4a", 0.0085, 0.0815, 0.685], ["C", "4a", 0.1967, 0.1051, 0.2447], ["C", "4a", 0.2086, 0.1086, 0.7373], ["C", "4a", 0.2106, 0.0658, 0.1306], ["C", "4a", 0.2081, 0.1514, 0.7276], ["C", "4a", 0.3346, 0.1904, 0.0943], ["C", "4a", 0.3914, 0.2121, 0.9366], ["C", "4a", 0.3915, 0.4221, 0.3332], ["C", "4a", 0.4026, 0.1796, 0.7861], ["C", "4a", 0.4097, 0.1286, 0.3313], ["C", "4a", 0.4786, 0.1535, 0.1872], ["H", "4a", 0.0342, 0.3948, 0.899], ["H", "4a", 0.021, 0.017, 0.9513], ["H", "4a", 0.0443, 0.2709, 0.4905], ["H", "4a", 0.0487, 0.34, 0.3345], ["H", "4a", 0.0436, 0.0492, 0.6457], ["H", "4a", 0.0539, 0.1681, 0.6786], ["H", "4a", 0.0766, 0.1268, 0.1556], ["H", "4a", 0.1312, 0.0956, 0.3552], ["H", "4a", 0.1702, 0.1782, 0.043], ["H", "4a", 0.2333, 0.4362, 0.2646], ["H", "4a", 0.2682, 0.2361, 0.8747], ["H", "4a", 0.3184, 0.0707, 0.0474], ["H", "4a", 0.3629, 0.0918, 0.784], ["H", "4a", 0.3642, 0.3899, 0.3804], ["H", "4a", 0.3941, 0.1505, 0.4391], ["H", "4a", 0.3921, 0.4044, 0.0615], ["H", "4a", 0.4161, 0.1984, 0.6675], ["H", "4a", 0.4901, 0.132, 0.0766], ["Br", "4a", 0.2785, 0.3263, 0.7948], ["Br", "4a", 0.2901, 0.46, 0.6397], ["Br", "4a", 0.3119, 0.2344, 0.2777], ["Br", "4a", 0.3645, 0.02, 0.3069]], "relaxed_in": "r²SCAN+rVV10", "starting_structure": "a measured one from the Crystallography Open Database"}, "ground_state": {"method": "r²SCAN+rVV10", "program": "dft", "energy_above_hull_meV_per_atom": 88, "magnetic_order": "none"}, "notes_on_the_results": {"notes": ["Two bands meet at the conduction bottom, to within 5 meV.", "Holes, whose edge lies at the zone-boundary point k = (0.5, 0.5, −0.5): 4.35 mₑ along c, 130 normal to the bc plane and 130 along b, with a harmonic mean of 12.2. Their density-of-states mass, with all bands and valleys, is 13.3 mₑ. At the edge's own wavevector, the next band lies 0.01 eV lower. Among the states within 0.1 eV of the edge, that vertical distance falls to zero."], "on_the_method": {"known_error": "We have no test on crystals of molecules or on bands as narrow as its electrons' and holes', whose masses depend strongly on the functional, and whose real carriers often hop as small polarons."}}, "run_times": {"this_property": ["r²SCAN+rVV10 single point with band energies, 6 runs (68 atoms, 15 k-points): from 21 s (bands at 2 k-points) to 3.2 min (bands at 320 k-points) on 16 vCPUs, summing to 8.7 min.", "BoltzTraP2, band interpolation and Boltzmann transport (68 atoms, 9 bands, 335 irreducible k-points): 3 s on 4 vCPUs (AMD EPYC).", "Together these used 2.3 vCPU-hours."]}}